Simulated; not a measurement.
{"formula": "TiTaN", "space_group": "Pnma", "property": "optical response and colour of a metal", "method": {"name": "r²SCAN", "program": "dft", "known_error": "In our tests on 21 metals, its reflectance near 633 nm missed the measured one by 4 percentage points in the median, but by 19 to 28 in copper, TiN and AuAl₂, and in an earlier test by 38 in VN."}, "notes": ["The spectrum is that of independent particles, without local fields or spin–orbit coupling. The free electrons' damping isn't calculated, but taken as 0.1 eV. The transitions between bands are smeared by 0.1 eV, and their lifetimes, which would smooth peaks and dips, are left out.", "A reflectance is a flat surface's at normal incidence, and the colour is that of its mirror reflection in daylight. They and ε are means over polarisations. The film is free-standing and has that mean ε, and the sunlight is AM1.5G. The sphere is far smaller than the wavelength, and a value for a range is a mean over photon energy.", "The lowest plasmon is taken as the first energy at which ε₁ rises through zero with an ε₂ under 2, or under 5 if that zero is sharp. The strongest peak of energy loss can lie far higher. Over 8 eV ε₁ often grazes zero, so the plasmon can be many eV wide, and another zero could have counted. Its energy hasn't been tested against measurement."], "values": {"unscreened_plasma_energy_of_free_electrons_eV": 3.29, "least_unscreened_plasma_energy_over_polarisations_eV": 2.57, "polarisation_of_plasmon_and_onset": "along a", "lowest_plasmon_eV": 19.63, "interband_onset_eV": null, "reflectance_percent": {"450 nm": 50, "550 nm": 53, "633 nm": 54, "650 nm": 54}, "permittivity_at_633_nm": {"ε1": 0.65, "ε2": 21}, "interband_ε2": {"0.5 eV": 61, "0.75 eV": 51, "1 eV": 44, "1.25 eV": 31, "1.5 eV": 26, "2 eV": 21, "3 eV": 14, "5 eV": 8.9}, "colour_CIELAB": {"L*": 78, "a*": -1, "b*": 3, "C*": 3}, "sunlight_absorbed_by_an_opaque_piece_percent": 43, "daylight_through_a_10_nm_film_percent": 23, "width_of_hyperbolic_range_eV": 0.0, "absorption_of_a_small_sphere_in_water_um2_per_um3": {"400 to 700 nm": 15, "700 to 1350 nm": 4.9}, "mean_interband_ε2_from_800_to_2500_nm": 41}, "structure": {"cell": {"a": 11.651, "b": 4.411, "c": 2.98}, "sites": [["Ti", "4c", 0.1885, 0.25, 0.1232], ["Ta", "4c", 0.4399, 0.25, 0.1385], ["N", "4c", 0.309, 0.25, 0.6349]], "relaxed_in": "r²SCAN", "starting_structure": "a calculated one from the Alexandria database"}, "ground_state": {"method": "r²SCAN", "program": "dft", "energy_above_hull_meV_per_atom": 55, "magnetic_order": "none"}, "notes_on_the_results": {"notes": ["The free electrons' plasma energy is 3.29 eV (3.7 along a, 2.6 along b and 3.5 along c). The plasmon is given for light polarised along a, where the crystal conducts best. That polarisation's ε₁ first rises through zero at 1.58 eV, but with an ε₂ of 26 that is too damped to count as a plasmon. The lowest zero that is sharp, or has little loss, is the plasmon at 19.63 eV.", "Up to 8 eV, the mean ε₂ of the transitions between bands has a local peak of 9.9 at 6.0 eV. For light polarised along a, the ε₂ of the transitions between bands is already over 1 at 0.3 eV, the lowest energy that is looked at, so no onset is given. A clear window, in which it stays under 1 just above the plasmon, is looked for only where the plasmon lies under 5 eV.", "At 633 nm, by axis, ε is −0.17 + 25i along a, 3.6 + 17i along b and −1.5 + 21i along c. Depending on the polarisation, it reflects 57% along a, 48% along b and 56% along c, a contrast of 9 points.", "The absorption of a small sphere of it in water has no strong, clear peak between 0.5 and 5 eV, but rises to 43 μm² per μm³ by 5 eV. The sphere's plasmon needs ε₁ near −3.5 and a small ε₂.", "From 1.79 eV to 4.60 eV, ε₁ is negative for one polarisation and positive for another, and that is the widest of several such stretches. But to count as hyperbolic it has to be larger in size than ε₂ in both, and no such range is 0.05 eV wide. Within that stretch it comes nearest at 4.13 eV, where ε is −1.9 + 10i along a, −0.06 + 11i along b and 2.0 + 10i along c."]}, "run_times": {"this_property": ["r²SCAN single point with independent-particle optics (12 atoms, 384 k-points, 89 empty bands): 41 min on 4 vCPUs (AMD EPYC)."]}}